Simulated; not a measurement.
{"formula": "Na3PO4", "space_group": "P-42_1c", "property": "orbital make-up of the electronic states", "method": {"name": "r²SCAN, with Löwdin's projections of the states", "program": "our DFT code", "known_error": "In our tests on 61 crystals, our DFT code and VASP agreed within 0.05 eV on a centre and 1 point on a share nine times in ten, but another choice of orbitals often changes a share by 10 to 60% of itself, and typically moves a centre by 0.1 eV, or by 0.3 for an early metal's d and 0.7 for a metal's p."}, "notes": ["Our DFT code projects the states on free atoms' orbitals, made orthogonal by Löwdin's method, and our own script averages over energy, so counts and shares are approximate.", "A shell's centre is the mean energy of the middle 80% of its filled states, over all its element's atoms, and its marks are the means around their 10% and 90% points. Its count includes its share of the bonds, so a formally empty shell has one too.", "What a shell has below the lowest energy that is counted, as in the 2s bands of N, O and F, is left out, so its count can be short.", "Energies are from the valence-band top, and states are counted down to −12 eV. A shell may have gaps between its marks, so its centre is a mean and needn't be a level. Weight in a distant band can pull a mark far out, and the centre too.", "The shares of the highest filled and the lowest empty state are means over any states that are degenerate with them. Those within 0.3 eV can differ, since a flatter band nearby can outweigh that state.", "The remaining notes are on the crystal's structure and ground state.", "The gap in r²SCAN is typically 20 to 30% too narrow, by our tests."], "caution": "Some of these results are doubtful; see the notes after them.", "values": {"filled_shells": {"P 3p": {"electrons_per_atom": 1.1, "centre_eV": -4.44, "lower_mark_eV": -4.7, "upper_mark_eV": -3.2}, "O 2p": {"electrons_per_atom": 5.2, "centre_eV": -2.1, "lower_mark_eV": -5.0, "upper_mark_eV": -0.2}}, "shares_within_0.3_eV_of_the_valence_band_top_percent": {"O 2p": 99, "the rest": 1}, "shares_within_0.3_eV_of_the_conduction_band_bottom_percent": {"O 2p": 2, "the rest": 98}, "shares_of_the_highest_filled_state_percent": {"O 2p": 99, "the rest": 1}, "shares_of_the_lowest_empty_state_percent": {"the rest": 100}}, "structure": {"cell": {"a": 10.798, "c": 6.703}, "sites": [["Na", "2a", 0, 0, 0], ["Na", "2b", 0, 0, 0.5], ["Na", "4d", 0, 0.5, 0.0525], ["Na", "8e", 0.0352, 0.2569, 0.311], ["Na", "8e", 0.2159, 0.7601, 0.042], ["P", "8e", 0.0148, 0.7358, 0.7714], ["O", "8e", 0.0141, 0.2086, 0.9774], ["O", "8e", 0.0812, 0.8331, 0.6391], ["O", "8e", 0.1038, 0.6241, 0.7981], ["O", "8e", 0.1059, 0.3088, 0.6692]], "relaxed_in": "r²SCAN", "starting_structure": "a calculated one from the Materials Project"}, "ground_state": {"method": "r²SCAN", "program": "our DFT code", "energy_above_hull_meV_per_atom": 0, "magnetic_order": "none"}, "notes_on_the_results": {"notes": ["The rest of the states lies in shells that aren't named, such as most elements' outer s, or in no orbital, as between the atoms. At the conduction-band bottom it is so large that the named shells are a poor description. Most metals' empty p shells aren't projected on, so their neighbours' counts and shares take in part of that weight."]}, "run_times": {"this_property": ["Our DFT code, r²SCAN single point with density of states (64 atoms, 36 k-points, 324-point k-mesh for the density of states): 3.8 min on 16 vCPUs (AMD EPYC)."]}}